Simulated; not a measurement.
{"formula": "SiC", "space_group": "F-43m", "property": "the elastic constants, and the bulk, shear and Young's moduli, in a hybrid", "method": {"name": "small strains in a hybrid, starting from the crystal as relaxed in HSEsol", "program": "dft", "run_in": "HSEsol", "as_run": ["The DFT code strained the relaxed crystal in HSEsol. Its stresses are corrected for a coarse k-mesh by runs of r²SCAN."], "in_general": "The crystal is strained slightly along each independent direction, in the hybrid that relaxed it and its own magnetic order. Each cell's atoms are relaxed on a coarse k-mesh, and r²SCAN's change of stress on a fine one corrects for that, except in a magnetic or correlated insulator, or where a strain nearly closes r²SCAN's gap. The moduli are Hill's means at 0 K. The DFT code relaxes the crystal and each strained cell's atoms, and gives the stresses. Our own scripts combine them and fit the constants."}, "notes": ["The DFT code strained the relaxed crystal in HSEsol. Its stresses are corrected for a coarse k-mesh by runs of r²SCAN."], "values": {"bulk_modulus_in_GPa": 238, "shear_modulus_in_GPa": 203, "Young's_modulus_in_GPa": 474}, "structure": {"cell": {"a": 4.334}, "sites": [["Si", "4a", 0, 0, 0], ["C", "4c", 0.25, 0.25, 0.25]], "relaxed_in": "HSEsol", "starting_structure": "a measured one from the Crystallography Open Database"}, "notes_on_the_results": {"notes": ["Elastic constants in GPa (atoms relaxed under strains of about 1%): C₁₁ = 421, C₁₂ = 147, C₄₄ = 263.", "A polycrystal, by Hill's mean: bulk modulus 238 GPa, shear modulus 203 GPa, Young's modulus 474 GPa, Poisson's ratio 0.17.", "Held at the hybrid's lattice and not its own, and with its atoms relaxed, r²SCAN gives a bulk modulus of 241 GPa and a shear modulus of 207 GPa."]}, "run_times": {"this_calculation": ["r²SCAN relaxation in a fixed cell for the elastic constants, 3 runs (2 atoms, 10×10×10 k-mesh): from 2 s (1 step) to 5 s (3 steps) on 4 vCPUs (AMD EPYC), summing to 11 s.", "HSEsol relaxation in a fixed cell for the elastic constants, 2 runs (2 atoms, 6×6×6 k-mesh, 3 steps): 7 to 13 s each on 16 vCPUs (Intel Xeon).", "r²SCAN single point for the elastic constants, 4 runs (2 atoms): from 1 s (6×6×6 k-mesh) to 1 s (10×10×10 k-mesh) on 4 vCPUs (AMD EPYC), summing to 4 s.", "Together these used 6.3 vCPU-minutes."]}}